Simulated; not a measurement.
{"formula": "Al11O15N", "space_group": "P1", "property": "point defect", "of": {"defect": "interstitial H"}, "method": {"name": "r²SCAN supercell at one k-point, searched from several starting structures in PBEsol, corrected for its size, and set against HSE06's band edges", "program": "VASP 6.6.1, with our DFT code for the band edges and the permittivity, and pydefect 0.10.1 for the correction", "known_error": "Hydrogen's levels were 0.07 eV from measured ones on average in eight semiconductors, though in wide gaps it came out deep where a shallow state is also seen; formation energies were 0.5 eV off for Schottky and Frenkel pairs, nearly all in halides, and a like calculation of neutral oxygen vacancies was 0.8 eV off."}, "notes": ["Charges from +1 to −1 were calculated, in a supercell of 108 atoms whose images lie 11.1 Å apart. There, at one mean-value k-point, away from Γ, VASP relaxed twelve defect structures with PBEsol, and then, with r²SCAN, the best at each charge that the defect held. A relaxation stops, often at its first step in the second functional, once it is predicted to gain under 4 meV more in the first or 8 meV in the second, and that gain is counted. One that runs out of steps may have up to 50 meV left. The size correction (after Kumagai and Oba) uses a static permittivity of 8.5 to 9.1 by axis.", "But for a few atoms, the crystal's cell is nearly 2 copies of a smaller one. The smaller cell's bands and phonon branches are folded into this one's zone, so a gap may be direct, or a state or mode lie at Γ, only by that folding.", "Only its likeliest places were calculated, so a lower one may have been missed. Only the nearest neighbours are listed, so longer bonds may be left out. HSE06 often makes so wide a gap too narrow, by a few tenths of an eV or, in the widest, by over 2 eV, so levels may lie further from one edge or both than is given, and one just inside the true gap may be missed. The edges' error also passes into the formation energies of charged states, and of those with a shallow or localised carrier.", "The remaining notes are on the crystal's structure and ground state.", "The gap in r²SCAN is typically 20 to 30% too narrow, by our tests."], "caution": "Some of these results are doubtful; see the notes after them.", "values": {"host_band_gap_eV": 5.96, "stable_charges": [1, -1], "further_charges_may_be_stable": true, "transition_levels": [{"charges": "+1/-1", "above_valence_band_eV": 4.25, "below_conduction_band_eV": 1.71}], "formation_energy_with_fermi_level_at_valence_band_top_eV": {"+1": -2.02, "-1": 6.48}, "formation_energy_with_fermi_level_in_mid_gap_eV": 0.96, "growth_for_these_energies": {"favours_the_defect": "most", "chemical_potentials_from_elements_at_0_K_eV": {"H": -0.71}, "in_equilibrium_with": ["H₂ gas at 1000 K and 1 bar"]}}, "structure": {"cell": {"a": 5.58, "b": 5.642, "c": 7.872, "alpha": 89.85, "beta": 88.84, "gamma": 89.77}, "sites": [["Al", "1a", 0, 0, 0], ["Al", "1a", 0.0009, 0.4875, 0.0002], ["Al", "1a", 0.0145, 0.2455, 0.6168], ["Al", "1a", 0.0311, 0.7396, 0.3555], ["Al", "1a", 0.2668, 0.2421, 0.2382], ["Al", "1a", 0.2721, 0.7498, 0.7372], ["Al", "1a", 0.5007, 0.745, 0.1191], ["Al", "1a", 0.5196, 0.236, 0.8568], ["Al", "1a", 0.5343, 0.002, 0.4844], ["Al", "1a", 0.5328, 0.4884, 0.4743], ["Al", "1a", 0.7596, 0.7499, 0.738], ["O", "1a", 0.0163, 0.9745, 0.7453], ["O", "1a", 0.0171, 0.5157, 0.7461], ["O", "1a", 0.035, 0.4869, 0.2278], ["O", "1a", 0.0365, 0.9951, 0.2283], ["O", "1a", 0.242, 0.7405, 0.978], ["O", "1a", 0.2484, 0.2436, 0.9927], ["O", "1a", 0.2812, 0.2465, 0.4818], ["O", "1a", 0.283, 0.7342, 0.4968], ["O", "1a", 0.497, 0.4889, 0.245], ["O", "1a", 0.4975, 0.9958, 0.2508], ["O", "1a", 0.5161, 0.5079, 0.7297], ["O", "1a", 0.7531, 0.2488, 0.4987], ["O", "1a", 0.7619, 0.7383, 0.4896], ["O", "1a", 0.7754, 0.7425, 0.9853], ["O", "1a", 0.7877, 0.2458, 0.972], ["N", "1a", 0.5149, 0.9737, 0.727]], "relaxed_in": "r²SCAN", "starting_structure": "a calculated one from the Materials Project"}, "ground_state": {"method": "r²SCAN", "program": "our DFT code", "energy_above_hull_meV_per_atom": 53, "magnetic_order": "none"}, "notes_on_the_results": {"notes": ["Aligned by the mean electrostatic potential, HSE06's valence-band top lies 0.82 eV below r²SCAN's, and its conduction-band bottom 0.07 eV above r²SCAN's, whose gap is 5.06 eV with the supercell's settings. Unless it is said below, a deep level stays put while those edges move, so its depth changes by that edge's shift.", "The level (+1/−1) is where those two charges cross, but the charge 0 may be stable between them, since the search for a trapped electron found only one that has at most a quarter of its orbital on any one atom, and whose depth this method can't give. Such a carrier can still be a small polaron that one atom shares with its neighbours. By r²SCAN or r²SCAN+rVV10, with the self-interaction taken out, most that we examined had over two thirds of their orbital on seven atoms. The charge of −1 may not be stable at all, since the state at a charge of 0 may lie lower.", "At a charge of +1, it has 1 O at 1.00 Å. At a charge of −1, it has 2 Al at 1.60 Å.", "These further numbers aren't settled. A state at a charge of 0 isn't counted, since a carrier might trap itself more deeply. If it is counted, then by r²SCAN's own states, at +1, 0 and −1, the metastable (+1/0) lies 0.02 eV below the conduction-band bottom. At a charge of 0 the search for a trapped electron found one that is bound by 0.56 eV, but only 24% of it lies on its leading atom. The distortion that traps the electron costs 2.32 eV, so that its light would peak at 3.08 eV.", "H₂ is taken as no richer than at 1000 K and 1 bar, and all else is at 0 K. Steam and hydrogen's other gaseous compounds are counted only as solids at 0 K, so in a crystal that hydrogen reduces easily the true formation energy is higher. With the Fermi level less than 2.02 eV above the valence-band top its energy is below zero, so it would form until it had pushed the Fermi level back."]}, "run_times": {"this_property": ["Our DFT code, r²SCAN single point (27 atoms, 36 k-points): 31 s on 4 vCPUs (Intel Xeon Platinum 8375C).", "Our DFT code, HSE06 single point with band energies (27 atoms, 24 k-points, bands at 1 k-point): 1.7 min on 16 vCPUs (AMD EPYC).", "Our DFT code, r²SCAN single point with band energies (27 atoms, 72 k-points, bands at 4 k-points): 13 s on 16 vCPUs (AMD EPYC).", "Our DFT code, r²SCAN DFPT Γ-point phonons, permittivity and Born charges with their ground state (27 atoms, 36 k-points, further k-points of its own for the field's response): 62 s on 16 vCPUs (AMD EPYC).", "pydefect, finite-size charge corrections, 15 runs: 2 s each on 4 vCPUs (AMD EPYC), summing to 30 s.", "Its runs, timed or not, include those on the perfect crystal, and any on an element, but not those behind its hull of competing phases."]}}